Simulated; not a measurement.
{"formula": "Ti3Rh5", "space_group": "Cmmm", "property": "optical response and colour of a metal", "method": {"name": "r²SCAN", "program": "dft", "known_error": "In our tests on 21 metals, its reflectance near 633 nm missed the measured one by 4 percentage points in the median, but by 19 to 28 in copper, TiN and AuAl₂, and in an earlier test by 38 in VN."}, "notes": ["The spectrum is that of independent particles, without local fields or spin–orbit coupling. The free electrons' damping isn't calculated, but taken as 0.1 eV. The transitions between bands are smeared by 0.1 eV, and their lifetimes, which would smooth peaks and dips, are left out.", "A reflectance is a flat surface's at normal incidence, and the colour is that of its mirror reflection in daylight. They and ε are means over polarisations. The film is free-standing and has that mean ε, and the sunlight is AM1.5G. The sphere is far smaller than the wavelength, and a value for a range is a mean over photon energy. The dip is the lowest clear local minimum from 390 to 750 nm, and its place is only rough.", "The lowest plasmon is taken as the first energy at which ε₁ rises through zero with an ε₂ under 2, or under 5 if that zero is sharp. The strongest peak of energy loss can lie far higher. Over 8 eV ε₁ often grazes zero, so the plasmon can be many eV wide, and another zero could have counted. Its energy hasn't been tested against measurement."], "structure": {"cell": {"a": 7.012, "b": 8.136, "c": 4.027}, "sites": [["Ti", "2a", 0, 0, 0], ["Ti", "4j", 0, 0.2915, 0.5], ["Rh", "2b", 0.5, 0, 0], ["Rh", "4e", 0.25, 0.25, 0], ["Rh", "4h", 0.2136, 0, 0.5]], "relaxed_in": "r²SCAN", "starting_structure": "a calculated one from the Alexandria database"}, "values": {"unscreened_plasma_energy_of_free_electrons_eV": 3.61, "least_unscreened_plasma_energy_over_polarisations_eV": 3.35, "polarisation_of_plasmon_and_onset": "along b", "lowest_plasmon_eV": 10.02, "interband_onset_eV": null, "reflectance_percent": {"450 nm": 60, "550 nm": 56, "633 nm": 56, "650 nm": 57}, "permittivity_at_633_nm": {"ε1": 9.4, "ε2": 30}, "dip_in_reflectance": {"wavelength_nm": 610, "reflectance_percent": 56}, "interband_ε2": {"0.5 eV": 60, "0.75 eV": 43, "1 eV": 46, "1.25 eV": 35, "1.5 eV": 30, "2 eV": 29, "3 eV": 32, "5 eV": 10}, "colour_CIELAB": {"L*": 80, "a*": 1, "b*": -3, "C*": 3}, "sunlight_absorbed_by_an_opaque_piece_percent": 40, "daylight_through_a_10_nm_film_percent": 14, "width_of_hyperbolic_range_eV": 0.0, "absorption_of_a_small_sphere_in_water_um2_per_um3": {"400 to 700 nm": 7.4, "700 to 1350 nm": 3.5}, "mean_interband_ε2_from_800_to_2500_nm": 41}, "ground_state": {"method": "r²SCAN", "program": "dft", "energy_above_hull_meV_per_atom": 17, "magnetic_order": "none"}, "notes_on_the_results": {"notes": ["The free electrons' plasma energy is 3.61 eV (3.3 along a, 3.9 along b and 3.5 along c). The plasmon is given for light polarised along b, where the crystal conducts best. That polarisation's ε₁ first rises through zero at 0.93 eV, but with an ε₂ of 32 that is too damped to count as a plasmon. The lowest zero that is sharp, or has little loss, is the plasmon at 10.02 eV.", "For light polarised along b, the ε₂ of the transitions between bands is already over 1 at 0.3 eV, the lowest energy that is looked at, so no onset is given. A clear window, in which it stays under 1 just above the plasmon, is looked for only where the plasmon lies under 5 eV.", "At 633 nm, depending on the polarisation, it reflects 57% along a, 55% along b and 57% along c, a contrast of 2 points.", "The absorption of a small sphere of it in water has no strong, clear peak between 0.5 and 5 eV, but rises to 41 μm² per μm³ by 5 eV. The sphere's plasmon needs ε₁ near −3.5 and a small ε₂.", "From 0.44 eV to 0.93 eV, ε₁ is negative for one polarisation and positive for another, and that is the widest of several such stretches. But to count as hyperbolic it has to be larger in size than ε₂ in both, and no such range is 0.05 eV wide. Within that stretch it comes nearest at 0.64 eV, where ε is 21 + 55i along a, −20 + 48i along b and −3.4 + 56i along c.", "The remaining notes are on the crystal's structure and ground state.", "The crystal lies 17 meV per atom above another structure of this formula, a measured one (COD 1523696) in space group Pbam."]}, "run_times": {"this_property": ["r²SCAN single point with independent-particle optics (8 atoms, 512 k-points, 138 bands, k·p interpolation between the k-points): 2.1 min on 4 vCPUs (Intel Xeon)."]}}